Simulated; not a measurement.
{"film": "amorphous In–Ga–Zn oxide (In:Ga:Zn = 1:3:6)", "defect": "one added H", "method": "Plane-wave PAW DFT in VASP 6.6.1, with the potentials In_d, Ga_d_GW, Zn, O and H, at 450 eV, in a periodic amorphous cell of about 72 metal atoms, made self-consistent at the one k-point (¼, ¼, ¼). Each run begins with a rough one in PBEsol, which in a charged cell gives a BRMIX warning, as it starts from neutral atoms. Every run is a single point at a structure that r²SCAN relaxed in our DFT code, in a cell that a learned potential had quenched. A defect's structure is a minimum from a search about one site. It needn't be the lowest there, nor its charge the stable one. The cell has one defect for about 100 O, and a uniform background cancels any charge. Its O are matched to the perfect film's by the least movement, which also names any vacant site, and a distance from the defect is from the nearest of that site and its H. r²SCAN and LAK are meta-GGAs, and HSE06 is a screened hybrid. A shift is a core electron's binding energy, as XPS sees it, less its element's mean in the perfect cell. An initial-state shift has no hole, and is that of the depth of r²SCAN's 1s level, for the metals too. A shift with the hole comes from the cost in total energy of taking an electron from one atom's O 1s, In 3d, Ga 2p or Zn 2p shell and out of the cell, while the valence electrons relax, without spin, and the atoms and the other core electrons are held. That cost less the 1s level's depth is set against its mean over eight O, or two atoms of that metal, drawn at random from the perfect cell, and the difference is added to the initial-state shift. A defect's cell is aligned with the perfect one on the levels of the half of the atoms that lie furthest from the defect. The atoms described are any hydroxyl's O, the nearest metal to any H on metal and, where electrons are trapped, the nearby metal or pair of metals whose spheres gain most s electrons in r²SCAN. Beside an H, those must also match the metals that hold the electrons in our DFT code. If that leaves no O or no metal, the most changed one is added, which is that within 4 Å whose 1s level the defect moves most, up or down. In, Ga and Zn count as bonded to O within 2.65, 2.35 and 2.5 Å, and to H within 2.45, 2.2 and 2.25, and H to O within 1.3.", "film's_making": "The film is modelled by 8 cubic, periodic and stoichiometric cells of 154 atoms, with no surface and no hydrogen of their own. A learned potential cooled each from a melt, at 10 K/ps from 1,900 to 700 K, at no pressure. r²SCAN relaxed the cells to zero pressure, though a cube keeps a shear stress of about 1 GPa, and aged them: it put a vacancy (neutral, and +2) or a proton at each O, or a hydride beside each metal atom, relaxed, undid that and relaxed again, and kept any form that was over 0.04 eV lower with no O–O or metal–metal bond. A wider search can still find lower ones. A sputtered or ALD film isn't made so, and its structure may differ.", "known_errors": "An initial-state shift can have the wrong sign beside a defect: in our first 450 or so defects, r²SCAN's hole added 0.4 to 1.0 eV at a hydroxyl, and took 0.3 to 1.0 eV from a metal with trapped electrons, 0.2 ± 0.1 from a hydride's metal and 0.1 ± 0.2 from an O beside a vacancy. Beside a charged defect that was alone, with no free carriers, the shifts would be roughly 0.2 eV higher for each positive charge and lower for each negative one, which can be 100% of them, and that isn't added. The few drawn atoms leave the zero of the shifts with a hole unsure by about 0.04 eV, or 8% of a shift of 0.5 eV. In five defects' cells, a cutoff of 600 eV or four k-points moved r²SCAN's shifts by at most 0.01 eV, or 2% of their mean size. Between gases, such shifts were within about 5% of those of PySCF with all electrons, though each metal had only two or three gases. No larger cell was tried, and no second code has repeated a film.", "lab_check": "Against hydroxyls' measured O 1s shifts in eight crystalline hydroxides and oxyhydroxides, r²SCAN's were 14% (0.16 eV) off on average, mostly too small, which passes our bar of 25%. LAK's and HSE06's were 12% off. In amorphous InGaZnO₄, ZnGa₂O₄ and ZnAl₂O₄, seven separations of O 1s from a metal's line, less the same in that metal's own oxide, were 92% (0.23 eV) off in r²SCAN, which misses that bar, though the sources themselves scatter by 0.1 to 0.3 eV. The shifts of metal–metal bonds in GaSe and InSe had the right sign and were 33% too small, but are too few for a test. No shift at a vacancy or a hydride was checked.", "series": "XPS shifts: added H atoms in amorphous In–Ga–Zn oxide (In:Ga:Zn = 1:3:6)", "cell": {"name": "cell 8, site 132", "atoms_with_no_defect": "In7 Ga21 Zn42 O84", "side_Å": 12.48, "film's_density_g/cm³": 5.44}, "charge": "−1", "hydrogen_is": "a hydroxyl", "atoms_within_4_Å_of_the_defect_or_described_below,_by_their_numbers_in_this_cell,_xyz_in_Å": "H 154: 0.00 0.00 0.00; O 124: -0.61 0.04 0.75; Zn 45: -1.05 -1.92 0.85; Zn 65: -2.13 1.17 -0.52; O 137: 1.18 -2.09 -0.84; Ga 23: 0.51 0.02 2.52; Ga 15: 1.68 1.97 0.09; O 107: 2.56 0.42 -0.41; Zn 39: -1.39 -0.17 -2.35; Ga 14: 2.00 -0.73 -1.73; O 143: 1.32 1.62 1.88; O 95: 0.67 -1.93 2.00; O 136: 0.57 2.62 -1.20; O 132: 0.73 -0.01 -2.90; Zn 66: 2.04 -2.89 0.67; O 108: -1.06 0.11 3.49; O 139: -2.86 -1.85 1.46; Zn 29: 0.90 1.93 -3.05; O 141: -1.22 -3.50 -0.35; O 97: -0.86 -2.13 -3.09; O 112: -2.50 3.07 -0.40", "about_this_form": ["In r²SCAN this form's highest filled level lies over the conduction edge or within 0.3 eV of it, so in a larger cell the band may take its electrons.", "Its H is bonded as at charge +1, and metals nearby trap the two further electrons. Except in Ga-rich films with no In, such forms nearly always lie over their site's form at +1 in HSE06, even with the Fermi level at the conduction edge."], "atoms": [{"line": "O 1s of atom 124", "is": "a hydroxyl's O", "neighbours_(and_how_many_O_each_metal_has)": "Zn at 2.02 Å (4 O), Ga at 2.10 Å (5 O), Zn at 2.28 Å (3 O); H at 0.967 Å", "from_the_defect_Å": 0.97, "in_the_perfect_film": "Zn at 1.83 Å (3 O), Zn at 1.88 Å (4 O), Zn at 1.95 Å (4 O)", "moved_from_there_Å": 1.37, "initial-state_shift_in_r²SCAN_eV": 0.55, "of_which_the_change_from_the_perfect_film_eV": 0.72, "shift_with_the_hole_eV": {"r²SCAN": 0.97, "LAK": 1.07, "HSE06": 0.95}}, {"line": "Zn 2p of atom 39", "is": "a metal with a share of the trapped electrons", "neighbours": "O at 2.01, 2.16 and 2.20 Å; nearest metal Zn at 2.39 Å", "from_the_defect_Å": 2.74, "in_the_perfect_film": "O at 1.88, 1.97, 2.05 and 2.06 Å; nearest metal Zn at 2.75 Å", "moved_from_there_Å": 0.26, "s_electrons_gained_in_r²SCAN": 0.13, "initial-state_shift_in_r²SCAN_eV": 0.56, "of_which_the_change_from_the_perfect_film_eV": 0.27, "shift_with_the_hole_eV": {"r²SCAN": -0.14, "LAK": -0.13, "HSE06": -0.23}}], "other_atoms_within_4_Å": {"columns": "the atom (and its neighbours), its distance from the defect in Å, its initial-state shift in r²SCAN, and the change in that from the perfect film, in eV", "rows": ["Zn 45 (4 O) 2.35 0.00 0.26", "Zn 65 (3 O) 2.49 0.45 -0.38", "O 137 (InGaZn) 2.54 -0.10 -0.01", "Ga 23 (5 O, was 4 O) 2.57 0.20 -0.12", "Ga 15 (4 O) 2.59 0.20 0.01", "O 107 (InGa2) 2.63 -0.09 0.02", "Ga 14 (4 O) 2.74 -0.18 0.02", "O 143 (Ga2Zn) 2.82 -0.01 -0.24", "O 95 (Ga2Zn2) 2.86 0.45 -0.32", "O 136 (InGaZn) 2.94 0.01 -0.03", "O 132 (GaZn3) 2.99 0.14 -0.14", "Zn 66 (4 O) 3.60 0.21 -0.23", "O 108 (GaZn2) 3.65 -0.50 -0.19", "O 139 (GaZn2) 3.71 -0.46 0.07", "Zn 29 (4 O) 3.72 0.16 0.05", "O 141 (InGaZn2) 3.72 0.35 0.13", "O 97 (InGaZn2) 3.85 0.56 -0.13", "O 112 (InZn2) 3.98 -0.57 -0.35"]}, "initial-state_shifts_in_r²SCAN_of_the_cell's_83_O_other_than_a_hydroxyl's": {"mean_change_from_the_perfect_film_of_the_11_within_4_Å_eV": -0.11, "greatest_eV": {"here": 1.01, "at_the_same_sites_in_the_perfect_film": 1.15}, "number_over_+0.8_eV": {"here": 1, "at_the_same_sites_in_the_perfect_film": 1}}, "rough_addition_to_the_shifts_beside_the_defect_if_it_were_alone,_with_no_background_or_free_carriers,_as_a_point_charge_in_the_film's_calculated_static_permittivity_eV": -0.23, "mean_seconds_for_one_hole_on_16_vCPUs,_with_the_last_two_starting_from_r²SCAN's_orbitals": {"the start in PBEsol": 206, "r²SCAN": 254, "LAK": 354, "HSE06": 2198}, "run_times": ["r²SCAN ground state, with core levels and field gradients, in VASP, 2 runs (154 to 155 atoms): 494 to 661 s each on 16 vCPUs (AMD EPYC).", "single points with a core hole in r²SCAN, then LAK, then HSE06, in VASP, 2 runs (155 atoms): 2,870 to 3,158 s each on 16 vCPUs (AMD EPYC, Intel Xeon).", "LAK ground state, with core levels and field gradients, in VASP (155 atoms): 607 s on 16 vCPUs (AMD EPYC).", "HSE06 ground state, with core levels and field gradients, in VASP (155 atoms): 3,044 s on 16 vCPUs (AMD EPYC)."]}